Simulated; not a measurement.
{"material": "A free film of polar orthorhombic (Pca2₁) Hf0.5Zr0.5O2 with (011) faces, 12 layers of cations thick, at its crystal's own lattice, with 1 × (F⁻ added on the polarisation's positive face and O replaced by F on its negative one) in the cell", "series": ["A free film of polar orthorhombic (Pca2₁) Hf0.5Zr0.5O2 with (011) faces, at its crystal's own lattice, with 1 × (F⁻ added on the polarisation's positive face and O replaced by F on its negative one) in the cell. What changes is the thickness.", "A free film of polar orthorhombic (Pca2₁) Hf0.5Zr0.5O2 with (011) faces, 12 layers of cations thick, at its crystal's own lattice. What changes is what cancels the polarisation's bound charge.", "A free film of a compound in the phase polar orthorhombic (Pca2₁) with (011) faces, 12 layers of cations thick, at its crystal's own lattice, with 1 × (F⁻ added on the polarisation's positive face and O replaced by F on its negative one) in the cell. What changes is the compound."], "method": "Plane-wave PAW DFT in VASP 6.6.1, with static nuclei and a 600 eV cutoff, on a neutral periodic film of Zr12Hf12O47F2 with 14 Å of vacuum and a dipole correction. It was cut from the crystal's r²SCAN+rVV10 structure (indexed on a cell of 5.248, 5.039 and 5.061 Å at 90.0°, 90.2° and 90.0°), with a face of 5.248 × 7.142 Å at 89.9°. Hf and Zr fill alternate planes, which cross the film. Energies are on a 2×1 k-mesh that is shifted off Γ. Levels are on a 2×2 one with Γ, which can miss a band's edge, and so are HSE06's energies, as differences from r²SCAN+rVV10's. One-shot HSE06 is HSE06's energy and levels on r²SCAN+rVV10's orbitals, without self-consistency. There is no vibrational energy, substrate or electrode. The learned potential PET-MAD, with an electrostatic term of ours, relaxed 1024 arrangements of a face on 2 cuts of the crystal, with the inside held, and then 40 whole films. With its steps, r²SCAN+rVV10 relaxed 3 structures, and this is the lowest that keeps the phase. The others ended +0.08 and +0.30 eV from it. No larger cell was searched, and no other phase unless the film fell into it. Every atom was free, with no symmetry. The other functionals' values are single points on that structure and on its crystal's. By our own marks, a film keeps its phase if at most a twentieth of its middle layers' bonds break, as few are new, and as vectors they lie within 0.35 Å of the crystal's on average. A bond that moves by over 1.2 Å counts as broken.", "known_errors": ["We have no measured energy for this sort of ending.", "The crystals' ionisation energies in HSE06, one-shot or self-consistent, against 9 from photoemission on oxides and GaN: 7% off on average (our mark is 10%), and 3 are too large in size; the changes between them are 71% off (mark 50%), and 24 of 27 go the right way. This missed our marks.", "A search with twice the effort, from another seed, found a lower form, by over 0.02 J/m², in 3 of 34 films with an ending or moved ions that keep their phase. The largest gain was 0.09 J/m², or 8% of their mean surface energy.", "The records give the forms so found, but a film with no such start may have missed as much.", "In PBEsol, Quantum ESPRESSO's energies for each area differ from VASP's by 1.1% on average, in 82 of our bare films.", "On average over the 306 of our bare Hf0.5Zr0.5O2 films that had both, one-shot HSE06 differs from self-consistent HSE06 by 0.2% in the energy for each area, +0.05 eV (+0.6%) in the ionisation energy and +0.13 eV (+2.4%) in the gap."], "doubts": ["Some of these results are doubtful; see the notes after them."], "thickness_at_the_crystal's_density_nm": 2.14, "r²SCAN+rVV10_phase": "Of the 81 bonds that its middle has as cut, it has broken 0, and it has made 0 new. As vectors they lie 0.03 Å from the crystal's. The coordination there is 6.8. So it keeps its phase.", "energies": {"about": "The film's energy over that of its crystal and the gases, for the area of its two faces, so it's their mean. The cell takes up 2 HF and gives off 1 H2O, as free molecules at 0 K.", "surface_energy_J_per_m2": {"r²SCAN+rVV10": 1.187, "r²SCAN": 0.948, "PBEsol": 0.895, "LDA": 1.08, "one-shot HSE06": 0.861, "spread_as_percent_of_the_main_value": 27}, "the_compound's_usual_phase": "monoclinic (P2₁/c)", "the_film's_energy_over_that_phase's_crystal_and_the_gases_meV_per_cation": {"r²SCAN+rVV10": 270.0, "r²SCAN": 239.4, "PBEsol": 229.7, "LDA": 253.9, "one-shot HSE06": 234.0}, "its_own_crystal's_part_of_that_meV_per_cation": {"r²SCAN+rVV10": 38.7, "r²SCAN": 54.6, "PBEsol": 55.2, "LDA": 43.3, "one-shot HSE06": 66.1}, "energy_of_the_change_from_the_bare_film_eV": {"for": "each pair of charges", "r²SCAN+rVV10": -5.08, "r²SCAN": -4.951, "PBEsol": -4.676, "LDA": -4.971, "one-shot HSE06": -4.637, "methods_agree_on_the_sign": "yes"}}, "r²SCAN+rVV10_stress": {"about": "The film's stress beyond its crystal's, as the mean of its two faces. It's positive where a face would shrink, and x is along the cell's first axis.", "surface_stress_N_per_m": {"xx": -0.04, "yy": 3.74, "xy": -0.02}}, "r²SCAN+rVV10_polarisation": {"the_crystal's_bound_charge_by_formal_charges": "0.91 e on each face of the cell (39 μC/cm²), positive on the bottom", "opposite_charge_of_the_moved_ions_e": 1, "cations'_mean_shift_against_the_anions_along_x_y_and_the_normal_A": {"in_the_crystal": [0.016, 0.204, -0.203], "in_the_film's_middle": [0.014, 0.201, -0.218]}, "about_that_shift": "The film's is the crystal's, plus the mean change in each middle cation's offset from the centre of the 8 anions that are its nearest in the unstrained crystal.", "that_shift_in_the_middle_along_the_crystal's_as_percent_of_it": 103}, "levels_eV": {"the_top's_vacuum_over_the_bottom's": {"r²SCAN+rVV10": -2.18, "r²SCAN": -2.2, "PBEsol": -2.02, "LDA": -2.0}, "about_the_edges": "Against the vacuum beside each face. The film's own edges are its last filled and first empty levels, wherever in the film they lie. The crystal's edges are those of the bulk, placed by the mean potential at the middle layers' cations, so they leave out surface states and confinement.", "the_film's_own_edges": {"r²SCAN+rVV10": {"top": {"ionisation_energy": 6.09, "electron_affinity": 2.13}, "bottom": {"ionisation_energy": 8.28, "electron_affinity": 4.32}, "gap": 3.96}, "one-shot HSE06": {"top": {"ionisation_energy": 6.84, "electron_affinity": 1.67}, "bottom": {"ionisation_energy": 9.03, "electron_affinity": 3.86}, "gap": 5.17}}, "the_crystal's_edges": {"r²SCAN+rVV10": {"top": {"ionisation_energy": 6.5, "electron_affinity": 1.93}, "bottom": {"ionisation_energy": 8.7, "electron_affinity": 4.12}, "gap": 4.58}, "one-shot HSE06": {"top": {"ionisation_energy": 7.26, "electron_affinity": 1.46}, "bottom": {"ionisation_energy": 9.45, "electron_affinity": 3.65}, "gap": 5.79}}, "change_in_the_crystal's_ionisation_energy_from_the_bare_film_as_the_faces'_mean": {"r²SCAN+rVV10": 1.11, "one-shot HSE06": 1.1, "methods_agree_on_the_sign": "yes"}}, "r²SCAN+rVV10_structure": {"about": "Coordinations are Hoppe's effective ones, with their weighted bond lengths. An anion's charge is Bader's, with its hydrogens'. A face's anions are those down to 1.2 Å under its outer layer of cations.", "space_group_within_0.05_A": "P1", "its_cut_leaves_two_like_faces": false, "the_crystal": {"coordination": 6.8, "bond_A": 2.139, "bader_charge_e": 2.67, "anions": ["4 O on 3 cations at 2.11 Å, -1.33 e", "4 O on 4 cations at 2.18 Å, -1.34 e"]}, "layers_of_cations_from_the_top": {"coordination": [5.3, 6.8, 6.7, 6.8, 6.8, 6.8, 6.8, 6.8, 6.7, 6.8, 6.5, 5.5], "bond_A": [2.08, 2.142, 2.137, 2.139, 2.14, 2.14, 2.139, 2.14, 2.14, 2.143, 2.134, 2.075], "bader_charge_e": [2.62, 2.69, 2.67, 2.67, 2.67, 2.67, 2.67, 2.67, 2.67, 2.66, 2.65, 2.63]}, "spacings_between_them_A": [1.611, 1.869, 1.755, 1.809, 1.77, 1.803, 1.762, 1.825, 1.729, 1.975, 1.394], "their_changes_from_the_crystal's_percent": [-9.4, 4.2, -1.2, 0.8, -0.4, 0.5, -0.8, 1.7, -2.7, 10.1, -21.5], "each_face's_anions_and_any_foreign_ones_inside": {"top": ["1 F on 2 cations at 2.20 Å, -0.79 e", "1 O on 2 cations at 2.03 Å, -1.28 e", "3 O on 3 cations at 2.11 Å, -1.31 e"], "bottom": ["1 F on 1 cation at 1.91 Å, -0.69 e", "1 O on 2 cations at 1.98 Å, -1.25 e", "3 O on 3 cations at 2.10 Å, -1.29 e"]}, "cell_A": [[5.248, 0.0, 0.0], [0.018, 7.142, 0.0], [0.0, 0.0, 36.1]], "fractional_positions": {"O": "0.4099 0.9702 0.8061; 0.2520 0.4973 0.7932; 0.7206 0.4567 0.7858; 0.1091 0.2077 0.7566; 0.2117 0.7480 0.7434; 0.6170 0.1392 0.7414; 0.7104 0.7136 0.7350; 0.3404 0.4591 0.7082; 0.8442 0.3946 0.6951; 0.2491 0.0018 0.6935; 0.7484 0.9620 0.6846; 0.1089 0.7157 0.6580; 0.2185 0.2518 0.6441; 0.6094 0.6380 0.6434; 0.7191 0.2151 0.6363; 0.3500 0.9613 0.6087; 0.8476 0.8937 0.5948; 0.2524 0.5046 0.5943; 0.7530 0.4662 0.5865; 0.1129 0.2161 0.5596; 0.2209 0.7545 0.5452; 0.6137 0.1426 0.5446; 0.7215 0.7152 0.5371; 0.3511 0.4634 0.5098; 0.8505 0.3950 0.4961; 0.2538 0.0073 0.4953; 0.7542 0.9684 0.4873; 0.1136 0.7181 0.4609; 0.2232 0.2567 0.4461; 0.6166 0.6462 0.4455; 0.7245 0.2169 0.4383; 0.3577 0.9634 0.4120; 0.8587 0.8963 0.3963; 0.2598 0.5119 0.3962; 0.7534 0.4712 0.3888; 0.1157 0.2205 0.3632; 0.6066 0.1354 0.3466; 0.2332 0.7622 0.3460; 0.7323 0.7187 0.3381; 0.8406 0.3796 0.3052; 0.3059 0.4709 0.3038; 0.2447 0.0224 0.2958; 0.7463 0.9741 0.2864; 0.1567 0.7407 0.2547; 0.6660 0.6195 0.2545; 0.2486 0.2538 0.2432; 0.7610 0.2422 0.2410", "F": "0.8620 0.8676 0.7903; 0.9898 0.9455 0.1939", "Zr": "0.4404 0.2319 0.7863; 0.9509 0.9697 0.7350; 0.4470 0.7339 0.6900; 0.9531 0.4743 0.6388; 0.4547 0.2426 0.5916; 0.9555 0.9775 0.5388; 0.4567 0.7446 0.4925; 0.9571 0.4794 0.4407; 0.4606 0.2410 0.3935; 0.9553 0.9890 0.3395; 0.4620 0.7511 0.2917; 0.9954 0.4757 0.2563", "Hf": "0.4962 0.7153 0.7836; 0.9989 0.4878 0.7456; 0.5153 0.2280 0.6870; 0.0167 0.9934 0.6410; 0.5175 0.7250 0.5880; 0.0193 0.4952 0.5427; 0.5191 0.2274 0.4892; 0.0210 0.9970 0.4433; 0.5263 0.7338 0.3894; 0.0258 0.5062 0.3477; 0.5199 0.2335 0.2860; 0.0170 0.0234 0.2442"}}, "notes_on_the_results": {"doubts": ["The bare film that its change counts from lies on another cut of the crystal, so that change includes rearranging the film from one cut to the other.", "The bare film that its change counts from is only metastable, 0.46 J/m² over one that has left the phase, in r²SCAN+rVV10."]}, "run_times": ["a crystal's r²SCAN+rVV10 relaxation in VASP, with steps from PET-MAD, 2 runs (12 atoms): 255 to 281 s each on 16 vCPUs (AMD EPYC, Intel Xeon).", "a search of the faces with the learned potential PET-MAD, 6 runs (72 to 73 atoms): 213 to 851 s each on 16 vCPUs (AMD EPYC, Intel Xeon).", "a film's r²SCAN+rVV10 relaxation in VASP, with steps from PET-MAD, 21 runs (72 to 73 atoms): 646 to 8,376 s each on 16 vCPUs (AMD EPYC, Intel Xeon).", "relaxations with the learned potential PET-MAD, 2 runs (72 to 73 atoms): 29 to 209 s each on 8 vCPUs (AMD EPYC).", "a film's single points in VASP, in r²SCAN+rVV10, r²SCAN, PBEsol and the LDA, with Bader's charges by critic2, 2 runs (72 to 73 atoms): 1,973 to 2,231 s each on 16 vCPUs (AMD EPYC, Intel Xeon).", "a film's one-shot HSE06 single point in VASP, after one in r²SCAN+rVV10 (73 atoms): 1,585 s on 32 vCPUs (AMD EPYC).", "a crystal's single points in VASP, in r²SCAN+rVV10, r²SCAN, PBEsol and the LDA, with Bader's charges by critic2 (12 atoms): 135 s on 8 vCPUs (AMD EPYC).", "a crystal's one-shot HSE06 single point in VASP, after one in r²SCAN+rVV10, 3 runs (12 atoms): 174 to 210 s each on 8 vCPUs (AMD EPYC).", "a crystal's single points in VASP, in r²SCAN+rVV10, r²SCAN, PBEsol and the LDA, with Bader's charges by critic2, 2 runs (12 atoms): 169 to 322 s each on 16 vCPUs (AMD EPYC).", "a film's one-shot HSE06 single point in VASP, after one in r²SCAN+rVV10 (72 atoms): 2,198 s on 16 vCPUs (AMD EPYC).", "a molecule's r²SCAN+rVV10 relaxation in VASP, and its single points in the other functionals, 2 runs (2 to 3 atoms): 457 to 496 s each on 16 vCPUs (AMD EPYC)."]}